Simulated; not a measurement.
{"formula": "YbSnI4", "space_group": "P2/m", "property": "electric field gradients and quadrupole couplings", "method": {"name": "r²SCAN+rVV10", "program": "dft", "known_error": "In our tests on 74 crystals, 83 quadrupole couplings of various elements lay typically 10% from the measured ones, and within 25% four times in five, though small ones can be far off."}, "notes": ["The gradients are for atoms at rest. Vzz is the tensor's principal value of largest size. A coupling is the size of eQVzz/h, for the isotope's tabulated quadrupole moment Q (Stone, IAEA, INDC(NDS)-0833, 2021). A site's number counts its element's sites in the structure's order.", "Spin–orbit coupling is left out, which can move the gradients at and beside Yb, Sn and I. In our tests it moved some heavy elements' by next to nothing, and Bi's in Bi₂Se₃ by over half.", "The remaining notes are on the crystal's structure and ground state.", "r²SCAN binds trivalent Yb too weakly, by about 0.6 eV for each Yb atom beyond its usual error, and divalent YbCl₂ by 0.4, in our tests against measurement.", "r²SCAN puts ytterbium's filled 4f states too high, so the real gap may be much wider than r²SCAN's.", "The ground state's two gaps alone don't show whether spin–orbit coupling has inverted the bands.", "With spin–orbit coupling a gap in r²SCAN+rVV10 is usually too narrow, unless the bands are inverted, so it needn't be nearer the real one than the gap without."], "caution": "Some of these results are doubtful; see the notes after them.", "structure": {"cell": {"a": 6.968, "b": 4.436, "c": 7.77, "beta": 90.44}, "sites": [["Yb", "1a", 0, 0, 0], ["Sn", "1f", 0, 0.5, 0.5], ["I", "2m", 0.2616, 0, 0.3255], ["I", "2n", 0.2566, 0.5, 0.8407]], "relaxed_in": "r²SCAN+rVV10", "starting_structure": "a calculated one from the Open Quantum Materials Database"}, "values": {"sites": {"Yb": {"Vzz_1e21_V_per_m2": null}, "Sn": {"Vzz_1e21_V_per_m2": 1.06, "asymmetry": 0.57}, "I1": {"Vzz_1e21_V_per_m2": -11.6, "asymmetry": 0.3, "Vzz_axis": "towards a neighbouring Yb", "isotope": "127I", "quadrupole_coupling_size_MHz": 193, "highest_NQR_line_MHz": 57.0}, "I2": {"Vzz_1e21_V_per_m2": 11.4, "asymmetry": 0.21, "Vzz_axis": "towards a neighbouring Sn", "isotope": "127I", "quadrupole_coupling_size_MHz": 189, "highest_NQR_line_MHz": 56.2}}}, "ground_state": {"method": "r²SCAN+rVV10", "program": "dft", "energy_above_hull_meV_per_atom": 0, "magnetic_order": "none"}, "notes_on_the_results": {"notes": ["In 10²¹ V/m², Vzz comes out as −0.5 (asymmetry 0.98) at Yb. That isn't given as a value, since the f shell may be partly filled, and this calculation can't be relied on for which of its orbitals are filled.", "By Löwdin's projections, I1's p orbital along the axis of Vzz holds 1.82 electrons, and the two across it 1.70 each on average; I2's p orbital along the axis of Vzz holds 1.67 electrons, and the two across it 1.79 each on average. These counts move charge from anions to cations, so they compare only between sites with like neighbours, and to about 0.03 electron. In our tests an imbalance of under 0.2 electron followed the gradient poorly.", "Where the asymmetry is near 1, Vzz's sign and axis say little."]}, "run_times": {"this_property": ["r²SCAN+rVV10 single point with electric field gradients (6 atoms, 168 k-points): 50 s on 4 vCPUs (Intel Xeon).", "r²SCAN+rVV10 single point (6 atoms, 168 k-points): 51 s on 4 vCPUs (Intel Xeon).", "Together these used 6.7 vCPU-minutes."]}}